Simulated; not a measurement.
{"fragment": "cyclo[C(CH2CH3)(SiCl2)CHCHCHCH]", "formula": "SiC7H9Cl2", "face": "IrSi(011)", "about": "Part of a network of reactions for the thermal atomic layer deposition of IrSi on itself. The slab was cut from the crystal at rev-vdW-DF2's lattice (a = 5.556, b = 3.295, c = 6.265 Å), and is 7.4 Å thick, with its lowest 50% of atoms held and Si outermost. In rev-vdW-DF2 it had the lowest surface energy, by only 1 to 3%, of 38 endings of 9 low-index faces that aren't polar, each in its smallest cell, at chemical potentials midway between those of the film's equilibria with its two neighbouring solids. In rev-vdW-DF2's tests of this slab with Cl, CO and an adatom, a finer k-mesh than the energies' moved an energy of adsorption by up to 0.03 eV (1.6%), and more held layers by 0.07 eV (4.1%), where the percentages are of those energies' mean size.", "method": "Plane-wave PAW DFT. rev-vdW-DF2 made the structures and vibrations, from starts that learned potentials proposed, and r²SCAN+rVV10, optB88-vdW and RPBE are single points on those structures. optB88-vdW is close kin to rev-vdW-DF2, so their agreement shows little, and RPBE has no dispersion, so it binds large fragments too weakly. A star marks what is adsorbed. Each fragment is alone in its cell on a clean face, where a film that grows is crowded and rough. Energies are electronic, with no zero-point energy unless they say so. The slab is Ir48Si48, with its lowest 48 atoms held, in a cell of 1.57 nm² by 27.5 Å, with a dipole correction. Its k-mesh is 2×2 shifted for structures and 2×2 shifted for energies, which are extrapolated from a Gaussian smearing of 0.2 eV. Each energy had a search for lower electronic states. rev-vdW-DF2's also tested for a magnet, and the other methods have spin only where it found one. Free molecules and solids were relaxed in rev-vdW-DF2 too, in cells and meshes of their own, and each method has one cutoff for them and the slab. Atoms count as bonded within 1.22 times the sum of their covalent radii plus 0.1 Å, and hollows of different stacking aren't told apart. Wavenumbers are with the slab held still, so by the reduced mass the stretch of a bond to one of its atoms is too low, by up to about half where that atom is much the lighter.", "search": "The learned potential PET-MAD relaxed 112 starts, which were made by docking it at random sites. It then tried 96 changes to the lowest. Another learned potential relaxed 144 more starts. DFT relaxed 4 of the proposed structures.", "known_errors": ["Against 9 binding energies of H, O and small molecules on Ru, Rh and Ir, derived from measurements, the mean absolute error was 0.33 eV (29% of the mean size) in rev-vdW-DF2, 0.49 (43%) in r²SCAN+rVV10, 0.33 (29%) in optB88-vdW and 0.29 (25%) in RPBE. In rev-vdW-DF2, all of them were too strong. RPBE's error is mostly that of NH₃ and two alkanes, which it binds too weakly or not at all. In rev-vdW-DF2, 7 differences between them of over 0.2 eV (0.61 on average) were 25% off, and 100% had the right sign. So rev-vdW-DF2 missed our pass mark (0.2 eV and 25%, with differences under 50% off and 85% right in sign). Trends between faces are barely tested. No measured case had a halogen, a precursor or a large ligand, or was on Mo or a compound.", "A random 75 early fragments were searched again, about three times as hard and from another seed. In rev-vdW-DF2 that found a state over 0.1 eV lower (3% of a mean formation energy) in 6 of them, by at most 0.8 eV. The larger ones among them had had about 50 to 65 starts on PET-MAD, where later ones have 112."], "first_starts_that_became_something_else_on_PET-MAD": {"cyclo[C(CH2CH3)(SiCl)CHCHCHCH]* + Cl*": 13, "cyclo[C(CH2CH3)CH(SiCl2)CHCHCH]*": 8, "[CH3][CH2][C]12[CH][CH][CH][CH]1[Si]2[Cl]* + Cl*": 4, "(EtCp)* + SiCl2*": 4, "others": 11}, "formation_energy_eV": {"reaction": "7 CH4(g) + SiH4(g) + 2 HCl(g) → cyclo[C(CH2CH3)(SiCl2)CHCHCHCH]* + 12.5 H2(g)", "rev-vdW-DF2": 2.4, "r²SCAN+rVV10": 2.8, "optB88-vdW": 2.49, "RPBE": 5.86, "range": "3.46 eV, 102% of their mean size (0.40 eV without RPBE)", "signs": "agree"}, "in_rev-vdW-DF2": {"bonded": "Si to 1 Ir; C to 1 Si (×2); C to 1 Ir (×2)", "bonds_to_the_slab_Å": {"Si9–Ir(s)": [2.35], "C12–Si(s)": [1.95], "C14–Ir(s)": [2.44], "C16–Ir(s)": [2.35], "C18–Si(s)": [1.93]}, "own_bonds_Å": {"C1–C5": 1.53, "C5–C8": 1.54, "C8–Si9": 1.9, "Si9–Cl10": 2.12, "Si9–Cl11": 2.12, "C8–C12": 1.56, "C12–C14": 1.51, "C14–C16": 1.4, "C8–C18": 1.57, "C16–C18": 1.51}, "bader_charge_e": -0.89, "bader_charges_e": {"C1": 0.03, "C5": 0.06, "C8": -0.6, "Si9": 2.28, "Cl10": -0.73, "Cl11": -0.72, "C12": -0.58, "C14": -0.09, "C16": -0.09, "C18": -0.6}, "work_function_eV": {"clean": 4.95, "with_it": 4.68}, "d_band_centre_of_the_bonded_atoms_when_clean_eV": -2.11, "largest_move_of_a_slab_atom_Å": 0.26, "poses_and_their_eV_above_it_on_the_structures_mesh": [["Si to 1 Ir; C to 1 Si (×2); C to 1 Ir (×2)", 0.0], ["Si to 1 Ir; C to 1 Si (×2); C to 1 Ir (×2)", 0.1], ["Si to 1 Ir and 1 Si; Cl to 1 Si; C to 1 Si (×2); C to 1 Ir (×2)", 0.52], ["Si to 1 Ir; Cl to 1 Si; C to 1 Si (×2); C to 1 Ir (×2)", 0.65]], "structure_Å": "C1 0.00 0.00 4.81; H2 -0.24 -1.06 4.63; H3 1.06 0.16 4.55; H4 -0.10 0.18 5.89; C5 -0.93 0.93 4.03; H6 -0.69 1.98 4.28; H7 -1.97 0.77 4.36; C8 -0.87 0.77 2.50; Si9 -2.07 1.87 1.53; Cl10 -1.76 3.83 2.26; Cl11 -3.97 1.37 2.33; C12 -1.21 -0.69 2.05; H13 -1.79 -1.25 2.80; C14 0.11 -1.29 1.68; H15 0.31 -2.37 1.69; C16 1.10 -0.31 1.58; H17 2.17 -0.54 1.56; C18 0.58 1.05 1.96; H19 1.21 1.58 2.69; Ir(s) -1.64 1.45 -0.74; Si(s) -1.90 -0.82 0.24; Ir(s) 0.40 -0.60 -0.64; Si(s) 0.64 1.81 0.18"}, "run_times": ["a search for a fragment's poses with the learned potential PET-MAD (115 atoms): 959 s on 16 vCPUs (Intel Xeon).", "relaxations with a learned potential, and not DFT (115 atoms): 19 s on one shared H100.", "rev-vdW-DF2 relaxation of a slab, 5 runs (96 to 115 atoms): 55 to 457 s each on 16 vCPUs (AMD EPYC, Intel Xeon).", "rev-vdW-DF2 single point on a slab, with a search for lower electronic states, 3 runs (96 to 115 atoms): 26 to 574 s each on 16 vCPUs (AMD EPYC, Intel Xeon).", "r²SCAN+rVV10 single point on a slab, with a search for lower electronic states, 2 runs (96 to 115 atoms): 161 to 190 s each on 16 vCPUs (AMD EPYC).", "optB88-vdW single point on a slab, with a search for lower electronic states, 2 runs (96 to 115 atoms): 31 to 88 s each on 16 vCPUs (AMD EPYC).", "RPBE single point on a slab, with a search for lower electronic states, 2 runs (96 to 115 atoms): 26 to 39 s each on 16 vCPUs (AMD EPYC).", "rev-vdW-DF2 force constants of an adsorbate by finite differences in the DFT code, 4 runs (115 atoms): 975 to 1,482 s each on 16 vCPUs (AMD EPYC, Intel Xeon)."]}